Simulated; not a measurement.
{"material": "TaPd₂ on Ge(001)", "family": "metallic compounds on silicon and germanium", "design": {"semiconductor": "Ge", "face": "(001)", "contact": "TaPd2"}, "name": "TaPd₂ on Ge(001)", "semiconductor": "Ge", "semiconductor_face": "(001)", "contact": "TaPd2", "contact_structure": "relaxed from COD 1523675", "contact_space_group": "Immm", "spin": "none, so any magnetic order is left out", "terminating_element": null, "segregated_element": null, "method": "Periodic cells of alternating semiconductor and contact, each with two interfaces and its own orientation of the contact, which takes the strain. The learned potential PET-MAD chose each cell's endings and arrangement. Our DFT code then relaxed all but the semiconductor's middle in r²SCAN (PAW, 480 eV). A barrier joins r²SCAN's Fermi level to the bulk's HSE06 band edges through the electrostatic potential in that middle, with spin–orbit coupling in the valence edge. It and the interface energy are means of the cell's two interfaces. The interface energy is against the bulk semiconductor and the strained contact, whose strain energy is the learned potential's, at the chemical potentials given, which are in the middle of any range that is left free, and against the pure element for any added atoms. That with no reservoir has each cell at the potentials that favour it least, of those that the two crystals allow. A relaxation has settled once its forces are under 0.12 eV/Å and the next step promises under 0.03 eV, or once they are under 0.35 eV/Å and two steps have gained under 0.03 eV.", "check_against_measurements": {"summary": "This method failed its comparison with measurements on such contacts. Against published barriers of 12 compound contacts on Si and Ge, half of them sputtered nitrides and most with one reading, it was 0.30 eV off (root mean square). The difference between two contacts was 0.36 eV off, which is worse than the 0.26 eV of predicting none, and had the right sign in only 7 of 18 pairs that differ by 0.2 eV or more. Three of the nitrides, including the worst miss, had an amorphous layer at the interface, which the calculation lacks, but it fails without them too. SiGe and interface energies are unchecked. So these values are this method's, and aren't known to be a real contact's.", "properties": {}}, "known_limit": "In the comparison with measurements, six of the seven contacts on Ge whose electron barriers were calculated under 0.35 eV measure 0.49 to 0.60 eV. So a low calculated electron barrier on Ge, or a high one for holes, is probably not a real contact's.", "notes": ["every interface is clean and at 0 K; the search lets the outer 3 to 4 Å of each crystal mix, which for a reactive metal can take up most or all of the contact, as that may be only 11 Å thick", "the search is short and can miss the lowest arrangement, and the barriers have no image lowering or band bending", "the k-mesh is shifted to leave out the zone's centre, so states at a band's very edge aren't sampled; a negative barrier means that the Fermi level lies in the band, and its size is rough", "VASP supplied the band edges' small steps from the k-mesh to the true extrema, and the spin–orbit shift"], "caution": "Some of these results are doubtful; see the notes after them.", "electron_barrier_eV": 0.61, "hole_barrier_eV": 0.04, "hse06_band_gap_eV": 0.65, "interface_energy_J_per_m2": 0.45, "interface_energy_with_no_reservoir_J_per_m2": 0.98, "values_are": "means over the cells", "cells_without_a_result": 0, "barrier_standard_error_eV": 0.07, "barrier_standard_error_is": "from the 0.14 eV by which such a contact's cells usually scatter", "chemical_potentials_against_the_elements_eV": {"Ge": 0.0, "Ta": -0.7, "Pd": -0.35}, "cells": [{"contact_face": "(001)", "contact_strains_percent": [-1.2, -1.5], "area_angstrom2": 64.4, "formula": "Ge62Pd51Ta18", "electron_barrier_eV": 0.68, "hole_barrier_eV": -0.03, "interface_energy_J_per_m2": 0.47, "depth_of_the_deepest_atom_whose_bonding_differs_from_the_bulks_angstrom": 3.9, "k_mesh": [6, 2, 1], "largest_force_eV_per_angstrom": 0.07, "relaxation_settled": true, "thickest_mixed_layer_angstrom": 3.9, "contact_atoms": 69, "contact_atoms_over_3.6_angstrom_from_the_semiconductors": 36, "structure_from_the_learned_potential": {"lattice_angstrom": [[4.013, 4.013, 0.0], [-8.027, 8.027, 0.0], [3.14, -1.249, 37.382]], "species": ["Ta", "Ta", "Ta", "Ta", "Ta", "Ta", "Ge", "Pd", "Pd", "Pd", "Pd", "Pd", "Ge", "Ge", "Pd", "Pd", "Ge", "Pd", "Ge", "Pd", "Pd", "Pd", "Pd", "Pd", "Ge", "Ge", "Ge", "Ge", "Ge", "Ge", "Ge", "Ge", "Ge", "Ge", "Ge", "Ge", "Ge", "Ge", "Ge", "Ge", "Ge", "Ge", "Ge", "Ge", "Ge", "Ge", "Ge", "Ge", "Ge", "Ge", "Ge", "Ge", "Ge", "Ge", "Ge", "Ge", "Ge", "Ge", "Ge", "Ge", "Ge", "Ge", "Ge", "Ge", "Ge", "Ge", "Ge", "Ge", "Ge", "Ge", "Ge", "Ge", "Ge", "Ge", "Ge", "Pd", "Pd", "Ge", "Ge", "Ge", "Ge", "Ge", "Ge", "Pd", "Pd", "Pd", "Pd", "Pd", "Pd", "Pd", "Pd", "Pd", "Pd", "Pd", "Pd", "Ta", "Ta", "Ta", "Ta", "Ta", "Ta", "Pd", "Pd", "Pd", "Pd", "Pd", "Pd", "Pd", "Pd", "Pd", "Pd", "Pd", "Pd", "Ta", "Ta", "Ta", "Ta", "Ta", "Ta", "Pd", "Pd", "Pd", "Pd", "Pd", "Pd", "Pd", "Pd", "Pd", "Pd", "Pd", "Pd"], "cartesian_positions_angstrom": [[-3.119, 3.153, -15.416], [-3.769, 7.783, -15.471], [-1.105, 5.18, -15.403], [-5.777, 5.816, -15.466], [1.533, 2.548, -15.405], [-0.473, 0.533, -15.406], [-6.179, 8.221, -14.132], [-4.125, 10.039, -14.031], [-1.465, 7.579, -13.952], [1.214, 4.847, -13.928], [-0.846, 2.884, -13.923], [-3.343, 5.467, -13.966], [-3.272, 3.308, -12.487], [3.163, 4.017, -12.588], [-5.63, 6.322, -12.715], [1.424, 2.115, -12.481], [-3.66, 7.844, -12.486], [-0.876, 5.332, -12.239], [-0.637, 3.054, -11.376], [-3.912, 10.074, -11.262], [-1.605, 7.904, -11.153], [-3.455, 5.671, -11.087], [-0.173, 0.833, -10.374], [1.189, 6.145, -10.204], [-5.77, 6.135, -10.004], [-5.945, 10.089, -9.957], [-1.317, 5.875, -9.716], [-1.935, 8.072, -8.515], [1.875, 4.197, -8.707], [-2.084, 3.825, -8.547], [-6.018, 8.082, -8.515], [3.918, 4.05, -7.196], [0.016, 8.068, -7.034], [-3.982, 8.047, -7.126], [-0.034, 3.958, -7.122], [0.007, 1.984, -5.682], [-0.011, 5.998, -5.696], [-4.004, 6.065, -5.659], [-4.021, 10.067, -5.714], [-2.007, 10.033, -4.257], [2.007, 2.007, -4.257], [2.007, 6.02, -4.257], [-2.007, 6.02, -4.257], [-6.02, 8.027, -2.838], [2.007, 4.013, -2.838], [-2.007, 4.013, -2.838], [-2.007, 8.027, -2.838], [0.0, 8.027, -1.419], [-4.013, 8.027, -1.419], [4.013, 4.013, -1.419], [0.0, 4.013, -1.419], [-4.013, 6.02, 0.0], [-4.013, 10.033, 0.0], [0.0, 2.007, 0.0], [0.0, 6.02, 0.0], [2.007, 6.02, 1.419], [-2.007, 6.02, 1.419], [-2.007, 10.033, 1.419], [2.007, 2.007, 1.419], [-2.007, 4.013, 2.838], [-2.007, 8.027, 2.838], [-6.02, 8.027, 2.838], [2.007, 4.013, 2.838], [4.013, 4.013, 4.257], [0.0, 4.013, 4.257], [0.0, 8.027, 4.257], [-4.013, 8.027, 4.257], [-0.186, 2.048, 5.712], [-0.203, 6.015, 5.772], [-3.65, 5.897, 5.788], [-4.051, 10.07, 5.707], [-2.19, 2.859, 7.006], [-1.563, 8.956, 7.188], [-6.12, 9.713, 6.98], [-6.493, 7.276, 7.368], [-3.802, 7.846, 7.441], [-1.872, 5.327, 7.546], [-0.294, 4.284, 9.353], [1.694, 6.204, 9.404], [-3.715, 11.613, 9.492], [-0.909, 8.928, 9.56], [-2.956, 6.857, 9.495], [-5.653, 9.718, 9.441], [-3.325, 9.239, 10.449], [-5.336, 7.298, 10.442], [0.012, 1.944, 10.404], [-2.613, 4.55, 10.44], [2.009, 3.955, 10.454], [-0.644, 6.591, 10.454], [-3.66, 11.623, 12.043], [-0.311, 4.258, 12.043], [-0.987, 8.948, 12.056], [1.699, 6.267, 12.047], [-5.683, 9.628, 12.043], [-2.983, 6.923, 12.05], [-0.646, 6.596, 13.441], [0.017, 1.919, 13.445], [-2.651, 4.588, 13.442], [-5.333, 7.274, 13.435], [2.024, 3.926, 13.454], [-3.329, 9.275, 13.436], [-0.315, 4.262, 14.862], [-5.664, 9.611, 14.854], [-2.989, 6.935, 14.855], [1.691, 6.269, 14.857], [-3.656, 11.616, 14.854], [-0.983, 8.943, 14.854], [0.021, 1.919, 16.294], [-5.327, 7.269, 16.295], [-2.657, 4.598, 16.299], [2.029, 3.926, 16.296], [-3.321, 9.275, 16.294], [-0.65, 6.605, 16.3], [-3.657, 11.614, 17.704], [-0.987, 8.943, 17.724], [1.693, 6.263, 17.71], [-5.665, 9.608, 17.706], [-2.993, 6.936, 17.722], [-0.314, 4.256, 17.71], [0.026, 1.91, 19.114], [-5.337, 7.276, 19.128], [-2.655, 4.594, 19.122], [2.036, 3.922, 19.115], [-3.332, 9.282, 19.126], [-0.648, 6.6, 19.124], [-3.666, 11.626, 20.577], [-0.994, 8.948, 20.573], [1.71, 6.251, 20.567], [-5.672, 9.63, 20.574], [-2.998, 6.943, 20.556], [-0.292, 4.234, 20.552]]}, "structure_relaxed_in_r2scan": {"lattice_angstrom": [[4.013, 4.013, 0.0], [-8.027, 8.027, 0.0], [3.179, -1.235, 37.424]], "species": ["Ta", "Ta", "Ta", "Ta", "Ta", "Ta", "Ge", "Pd", "Pd", "Pd", "Pd", "Pd", "Ge", "Ge", "Pd", "Pd", "Ge", "Pd", "Ge", "Pd", "Pd", "Pd", "Pd", "Pd", "Ge", "Ge", "Ge", "Ge", "Ge", "Ge", "Ge", "Ge", "Ge", "Ge", "Ge", "Ge", "Ge", "Ge", "Ge", "Ge", "Ge", "Ge", "Ge", "Ge", "Ge", "Ge", "Ge", "Ge", "Ge", "Ge", "Ge", "Ge", "Ge", "Ge", "Ge", "Ge", "Ge", "Ge", "Ge", "Ge", "Ge", "Ge", "Ge", "Ge", "Ge", "Ge", "Ge", "Ge", "Ge", "Ge", "Ge", "Ge", "Ge", "Ge", "Ge", "Pd", "Pd", "Ge", "Ge", "Ge", "Ge", "Ge", "Ge", "Pd", "Pd", "Pd", "Pd", "Pd", "Pd", "Pd", "Pd", "Pd", "Pd", "Pd", "Pd", "Ta", "Ta", "Ta", "Ta", "Ta", "Ta", "Pd", "Pd", "Pd", "Pd", "Pd", "Pd", "Pd", "Pd", "Pd", "Pd", "Pd", "Pd", "Ta", "Ta", "Ta", "Ta", "Ta", "Ta", "Pd", "Pd", "Pd", "Pd", "Pd", "Pd", "Pd", "Pd", "Pd", "Pd", "Pd", "Pd"], "cartesian_positions_angstrom": [[-3.109, 3.123, -15.444], [-3.823, 7.756, -15.464], [-1.105, 5.162, -15.459], [-5.792, 5.766, -15.479], [1.523, 2.508, -15.44], [-0.49, 0.523, -15.444], [-6.231, 8.234, -14.102], [-4.115, 10.065, -14.055], [-1.367, 7.512, -13.975], [1.203, 4.819, -13.967], [-0.878, 2.909, -13.9], [-3.263, 5.431, -13.96], [-3.304, 3.38, -12.416], [3.219, 4.056, -12.644], [-5.611, 6.318, -12.76], [1.442, 2.175, -12.486], [-3.606, 7.847, -12.639], [-0.822, 5.31, -12.213], [-0.651, 2.992, -11.319], [-3.915, 10.017, -11.291], [-1.689, 7.938, -11.113], [-3.496, 5.729, -11.1], [-0.002, 0.721, -10.445], [1.264, 6.169, -10.154], [-5.801, 6.181, -10.017], [-5.936, 10.22, -9.963], [-1.292, 5.85, -9.769], [-1.936, 8.101, -8.512], [1.866, 4.263, -8.625], [-2.056, 3.868, -8.502], [-6.024, 8.144, -8.529], [3.926, 4.045, -7.174], [0.009, 8.045, -7.032], [-3.988, 8.044, -7.13], [-0.03, 3.955, -7.07], [0.009, 1.974, -5.659], [-0.016, 5.996, -5.675], [-4.005, 6.058, -5.665], [-4.018, 10.062, -5.711], [-2.007, 10.033, -4.257], [2.007, 2.007, -4.257], [2.007, 6.02, -4.257], [-2.007, 6.02, -4.257], [-6.02, 8.027, -2.838], [2.007, 4.013, -2.838], [-2.007, 4.013, -2.838], [-2.007, 8.027, -2.838], [0.0, 8.027, -1.419], [-4.013, 8.027, -1.419], [4.013, 4.013, -1.419], [0.0, 4.013, -1.419], [-4.013, 6.02, 0.0], [-4.013, 10.033, 0.0], [0.0, 2.007, 0.0], [0.0, 6.02, 0.0], [2.007, 6.02, 1.419], [-2.007, 6.02, 1.419], [-2.007, 10.033, 1.419], [2.007, 2.007, 1.419], [-2.007, 4.013, 2.838], [-2.007, 8.027, 2.838], [-6.02, 8.027, 2.838], [2.007, 4.013, 2.838], [4.013, 4.013, 4.257], [0.0, 4.013, 4.257], [0.0, 8.027, 4.257], [-4.013, 8.027, 4.257], [-0.185, 2.048, 5.714], [-0.15, 6.031, 5.754], [-3.685, 5.976, 5.69], [-4.148, 10.048, 5.654], [-2.153, 2.839, 7.019], [-1.832, 7.956, 7.288], [-6.152, 9.556, 6.976], [-6.627, 7.122, 7.22], [-4.313, 7.022, 7.788], [-1.874, 5.322, 7.435], [-0.264, 4.249, 9.271], [1.742, 6.146, 9.377], [-3.698, 11.517, 9.435], [-0.867, 8.974, 9.419], [-2.791, 6.888, 9.618], [-5.6, 9.636, 9.412], [-3.293, 9.22, 10.523], [-5.32, 7.268, 10.473], [0.048, 1.883, 10.361], [-2.574, 4.525, 10.444], [2.02, 3.904, 10.442], [-0.53, 6.547, 10.506], [-3.638, 11.602, 12.014], [-0.274, 4.207, 12.019], [-0.931, 8.922, 12.013], [1.76, 6.228, 12.022], [-5.673, 9.606, 12.02], [-2.918, 6.89, 12.069], [-0.593, 6.561, 13.435], [0.056, 1.894, 13.439], [-2.612, 4.557, 13.43], [-5.305, 7.248, 13.423], [2.057, 3.9, 13.435], [-3.296, 9.253, 13.419], [-0.284, 4.232, 14.845], [-5.634, 9.588, 14.838], [-2.957, 6.908, 14.84], [1.726, 6.242, 14.842], [-3.628, 11.593, 14.834], [-0.95, 8.915, 14.824], [0.05, 1.894, 16.287], [-5.299, 7.244, 16.292], [-2.629, 4.572, 16.296], [2.056, 3.902, 16.289], [-3.294, 9.25, 16.29], [-0.623, 6.578, 16.298], [-3.631, 11.594, 17.703], [-0.958, 8.924, 17.715], [1.719, 6.244, 17.707], [-5.634, 9.583, 17.696], [-2.966, 6.917, 17.716], [-0.287, 4.238, 17.708], [0.048, 1.893, 19.107], [-5.313, 7.257, 19.127], [-2.63, 4.572, 19.13], [2.056, 3.903, 19.104], [-3.305, 9.259, 19.133], [-0.622, 6.577, 19.134], [-3.642, 11.612, 20.568], [-0.97, 8.929, 20.585], [1.731, 6.229, 20.579], [-5.65, 9.624, 20.588], [-2.98, 6.917, 20.591], [-0.265, 4.208, 20.579]]}}, {"contact_face": "(010)", "contact_strains_percent": [0.8, -1.5], "area_angstrom2": 48.3, "formula": "Ge48Pd32Ta12", "electron_barrier_eV": 0.52, "hole_barrier_eV": 0.13, "interface_energy_J_per_m2": 0.47, "rough_electron_barriers_at_the_semiconductors_upper_and_lower_faces_from_the_field_in_its_middle_eV": [0.47, 0.57], "k_mesh": [6, 4, 1], "largest_force_eV_per_angstrom": 0.078, "relaxation_settled": true, "thickest_mixed_layer_angstrom": 2.2, "contact_atoms": 44, "contact_atoms_over_3.6_angstrom_from_the_semiconductors": 19, "structure_from_the_learned_potential": {"lattice_angstrom": [[4.013, 4.013, 0.0], [-8.027, 4.013, 0.0], [-2.199, -0.15, 36.266]], "species": ["Pd", "Ta", "Pd", "Pd", "Pd", "Ta", "Ge", "Ta", "Pd", "Pd", "Pd", "Pd", "Ge", "Pd", "Ge", "Pd", "Ge", "Ge", "Ge", "Ge", "Ge", "Ge", "Ge", "Ge", "Ge", "Ge", "Ge", "Ge", "Ge", "Ge", "Ge", "Ge", "Ge", "Ge", "Ge", "Ge", "Ge", "Ge", "Ge", "Ge", "Ge", "Ge", "Ge", "Ge", "Ge", "Ge", "Ge", "Ge", "Ge", "Ge", "Ge", "Ge", "Ge", "Ge", "Ge", "Ge", "Ge", "Ge", "Ge", "Pd", "Pd", "Ge", "Pd", "Pd", "Pd", "Pd", "Ta", "Ge", "Ta", "Pd", "Pd", "Pd", "Ta", "Pd", "Ta", "Ta", "Pd", "Pd", "Pd", "Pd", "Ta", "Ta", "Pd", "Pd", "Pd", "Pd", "Ta", "Ta", "Pd", "Pd", "Pd", "Pd"], "cartesian_positions_angstrom": [[-1.828, 4.074, -14.908], [0.18, 2.052, -14.87], [-3.84, 2.082, -14.88], [-5.845, 4.118, -14.873], [-3.854, 6.117, -14.86], [2.177, 4.072, -14.832], [-3.781, 4.104, -13.241], [-1.83, 6.117, -13.106], [0.109, 4.062, -12.927], [-1.912, 2.024, -12.855], [-7.801, 4.052, -12.835], [-5.829, 6.149, -12.794], [0.095, 2.069, -11.409], [-5.105, 3.902, -11.143], [0.008, 5.677, -11.066], [-2.215, 4.361, -11.039], [-3.323, 6.585, -10.714], [-5.803, 6.146, -9.978], [-1.904, 1.988, -9.794], [-6.058, 3.974, -8.685], [-2.032, 4.157, -8.56], [2.04, 3.997, -8.413], [-4.06, 3.985, -7.172], [-0.04, 4.033, -7.108], [-7.962, 4.026, -7.085], [-4.015, 5.991, -5.702], [0.002, 2.023, -5.675], [0.002, 6.033, -5.684], [-2.007, 2.007, -4.257], [-2.007, 6.02, -4.257], [-6.02, 6.02, -4.257], [-2.007, 4.013, -2.838], [-6.02, 4.013, -2.838], [2.007, 4.013, -2.838], [0.0, 0.0, -1.419], [0.0, 4.013, -1.419], [-4.013, 4.013, -1.419], [0.0, 2.007, 0.0], [0.0, 6.02, 0.0], [-4.013, 6.02, 0.0], [-2.007, 6.02, 1.419], [2.007, 2.007, 1.419], [-2.007, 2.007, 1.419], [-6.02, 4.013, 2.838], [2.007, 4.013, 2.838], [-2.007, 4.013, 2.838], [0.0, 4.013, 4.257], [-4.013, 4.013, 4.257], [-8.027, 4.013, 4.257], [0.002, 6.01, 5.697], [-3.994, 6.025, 5.679], [-0.034, 2.009, 5.693], [2.004, 2.09, 7.063], [-2.002, 5.935, 7.129], [-2.03, 1.964, 7.16], [-5.875, 4.063, 8.364], [1.971, 3.988, 8.636], [-2.13, 3.915, 8.657], [0.088, 0.283, 9.846], [-2.308, 6.203, 9.989], [-4.175, 4.168, 10.033], [-0.064, 3.942, 10.159], [2.052, 3.917, 11.596], [0.007, 1.933, 11.703], [-2.015, 3.885, 11.73], [-0.002, 5.912, 11.728], [-6.084, 3.991, 11.917], [-4.061, 5.932, 11.938], [-2.006, 1.928, 13.65], [-2.052, 5.958, 13.671], [-4.06, 7.95, 13.682], [-4.04, 3.932, 13.68], [-0.002, 3.948, 13.672], [-6.046, 5.969, 13.697], [-6.044, 3.94, 15.613], [-4.033, 5.941, 15.641], [-2.003, 3.918, 15.595], [-0.014, 5.941, 15.591], [-0.027, 1.94, 15.599], [1.967, 3.967, 15.618], [-2.029, 1.934, 17.534], [-0.023, 3.939, 17.534], [-6.032, 5.941, 17.536], [-4.027, 7.95, 17.538], [-4.036, 3.94, 17.539], [-2.032, 5.948, 17.538], [-6.043, 3.94, 19.435], [-4.037, 5.948, 19.455], [-2.012, 3.926, 19.481], [0.003, 5.913, 19.466], [-0.038, 1.957, 19.464], [1.98, 3.943, 19.474]]}, "structure_relaxed_in_r2scan": {"lattice_angstrom": [[4.013, 4.013, 0.0], [-8.027, 4.013, 0.0], [-2.21, -0.133, 36.251]], "species": ["Pd", "Ta", "Pd", "Pd", "Pd", "Ta", "Ge", "Ta", "Pd", "Pd", "Pd", "Pd", "Ge", "Pd", "Ge", "Pd", "Ge", "Ge", "Ge", "Ge", "Ge", "Ge", "Ge", "Ge", "Ge", "Ge", "Ge", "Ge", "Ge", "Ge", "Ge", "Ge", "Ge", "Ge", "Ge", "Ge", "Ge", "Ge", "Ge", "Ge", "Ge", "Ge", "Ge", "Ge", "Ge", "Ge", "Ge", "Ge", "Ge", "Ge", "Ge", "Ge", "Ge", "Ge", "Ge", "Ge", "Ge", "Ge", "Ge", "Pd", "Pd", "Ge", "Pd", "Pd", "Pd", "Pd", "Ta", "Ge", "Ta", "Pd", "Pd", "Pd", "Ta", "Pd", "Ta", "Ta", "Pd", "Pd", "Pd", "Pd", "Ta", "Ta", "Pd", "Pd", "Pd", "Pd", "Ta", "Ta", "Pd", "Pd", "Pd", "Pd"], "cartesian_positions_angstrom": [[-1.817, 4.072, -14.897], [0.19, 2.043, -14.891], [-3.855, 2.072, -14.859], [-5.861, 4.098, -14.867], [-3.847, 6.108, -14.84], [2.182, 4.073, -14.783], [-3.794, 4.095, -13.261], [-1.836, 6.098, -13.064], [0.112, 4.086, -12.922], [-1.883, 2.014, -12.864], [-7.806, 4.023, -12.836], [-5.851, 6.157, -12.828], [0.112, 2.063, -11.414], [-5.118, 3.949, -11.15], [-0.011, 5.716, -11.051], [-2.212, 4.314, -11.024], [-3.321, 6.552, -10.691], [-5.802, 6.134, -9.951], [-1.92, 2.013, -9.789], [-6.059, 3.901, -8.663], [-2.041, 4.23, -8.541], [2.038, 4.006, -8.397], [-4.06, 3.98, -7.158], [-0.05, 4.038, -7.099], [-7.959, 4.028, -7.072], [-4.023, 5.991, -5.695], [0.001, 2.023, -5.67], [0.009, 6.032, -5.672], [-2.007, 2.007, -4.257], [-2.007, 6.02, -4.257], [-6.02, 6.02, -4.257], [-2.007, 4.013, -2.838], [-6.02, 4.013, -2.838], [2.007, 4.013, -2.838], [0.0, 0.0, -1.419], [0.0, 4.013, -1.419], [-4.013, 4.013, -1.419], [0.0, 2.007, 0.0], [0.0, 6.02, 0.0], [-4.013, 6.02, 0.0], [-2.007, 6.02, 1.419], [2.007, 2.007, 1.419], [-2.007, 2.007, 1.419], [-6.02, 4.013, 2.838], [2.007, 4.013, 2.838], [-2.007, 4.013, 2.838], [0.0, 4.013, 4.257], [-4.013, 4.013, 4.257], [-8.027, 4.013, 4.257], [0.025, 6.01, 5.672], [-4.003, 6.025, 5.665], [-0.026, 2.003, 5.693], [2.003, 2.08, 7.08], [-1.991, 5.93, 7.061], [-2.018, 1.986, 7.163], [-5.843, 4.016, 8.331], [1.967, 3.998, 8.635], [-2.147, 3.963, 8.623], [0.085, 0.281, 9.837], [-2.29, 6.252, 10.019], [-4.169, 4.247, 10.038], [-0.072, 3.95, 10.181], [2.054, 3.952, 11.589], [0.023, 1.921, 11.701], [-2.014, 3.869, 11.721], [-0.005, 5.936, 11.724], [-6.082, 3.997, 11.911], [-4.076, 5.937, 11.985], [-2.005, 1.918, 13.631], [-2.054, 5.962, 13.657], [-4.062, 7.954, 13.674], [-4.054, 3.929, 13.671], [-0.026, 3.957, 13.655], [-6.075, 5.968, 13.685], [-6.048, 3.943, 15.6], [-4.034, 5.936, 15.634], [-2.013, 3.923, 15.587], [-0.02, 5.942, 15.578], [-0.038, 1.943, 15.591], [1.954, 3.964, 15.618], [-2.038, 1.943, 17.528], [-0.031, 3.948, 17.522], [-6.038, 5.939, 17.526], [-4.033, 7.949, 17.528], [-4.043, 3.942, 17.537], [-2.041, 5.956, 17.53], [-6.056, 3.946, 19.426], [-4.045, 5.948, 19.458], [-2.017, 3.931, 19.482], [-0.01, 5.914, 19.458], [-0.039, 1.96, 19.447], [1.97, 3.941, 19.469]]}}, {"contact_face": "(001)", "contact_strains_percent": [0.6, -3.3], "area_angstrom2": 96.6, "formula": "Ge96Pd73Ta27", "electron_barrier_eV": 0.62, "hole_barrier_eV": 0.04, "interface_energy_J_per_m2": 0.39, "depth_of_the_deepest_atom_whose_bonding_differs_from_the_bulks_angstrom": 4.2, "k_mesh": [4, 2, 1], "largest_force_eV_per_angstrom": 0.105, "relaxation_settled": true, "thickest_mixed_layer_angstrom": 2.4, "contact_atoms": 100, "contact_atoms_over_3.6_angstrom_from_the_semiconductors": 58, "structure_from_the_learned_potential": {"lattice_angstrom": [[8.027, 0.0, 0.0], [0.0, 12.04, 0.0], [1.204, -4.696, 37.932]], "species": ["Ta", "Ta", "Ta", "Ta", "Ta", "Ta", "Ta", "Ta", "Ta", "Pd", "Pd", "Pd", "Pd", "Pd", "Pd", "Pd", "Pd", "Pd", "Ge", "Ge", "Pd", "Pd", "Pd", "Pd", "Pd", "Pd", "Pd", "Ge", "Ge", "Ge", "Ge", "Pd", "Pd", "Pd", "Ge", "Ge", "Ge", "Ge", "Ge", "Ge", "Ge", "Ge", "Ge", "Ge", "Ge", "Ge", "Ge", "Ge", "Ge", "Ge", "Ge", "Ge", "Ge", "Ge", "Ge", "Ge", "Ge", "Ge", "Ge", "Ge", "Ge", "Ge", "Ge", "Ge", "Ge", "Ge", "Ge", "Ge", "Ge", "Ge", "Ge", "Ge", "Ge", "Ge", "Ge", "Ge", "Ge", "Ge", "Ge", "Ge", "Ge", "Ge", "Ge", "Ge", "Ge", "Ge", "Ge", "Ge", "Ge", "Ge", "Ge", "Ge", "Ge", "Ge", "Ge", "Ge", "Ge", "Ge", "Ge", "Ge", "Ge", "Ge", "Ge", "Ge", "Ge", "Ge", "Ge", "Ge", "Ge", "Ge", "Ge", "Ge", "Ge", "Ge", "Ge", "Ge", "Ge", "Pd", "Pd", "Pd", "Ge", "Ge", "Ge", "Ge", "Pd", "Pd", "Pd", "Pd", "Pd", "Pd", "Ge", "Ge", "Ge", "Pd", "Pd", "Pd", "Pd", "Pd", "Pd", "Pd", "Pd", "Pd", "Ta", "Ta", "Ta", "Ta", "Ta", "Ta", "Ta", "Ta", "Ta", "Pd", "Pd", "Pd", "Pd", "Pd", "Pd", "Pd", "Pd", "Pd", "Pd", "Pd", "Pd", "Pd", "Pd", "Pd", "Pd", "Pd", "Pd", "Ta", "Ta", "Ta", "Ta", "Ta", "Ta", "Ta", "Ta", "Ta", "Pd", "Pd", "Pd", "Pd", "Pd", "Pd", "Pd", "Pd", "Pd", "Pd", "Pd", "Pd", "Pd", "Pd", "Pd", "Pd", "Pd", "Pd"], "cartesian_positions_angstrom": [[0.814, 6.821, -14.206], [5.239, 5.449, -14.153], [6.17, 2.802, -14.126], [7.081, 12.121, -14.08], [-0.05, 9.464, -14.069], [1.675, 4.078, -14.084], [4.385, 8.134, -14.07], [3.519, 10.832, -14.037], [2.585, 1.418, -14.029], [6.616, 7.426, -12.723], [7.477, 4.84, -12.771], [5.764, 10.13, -12.709], [4.896, 0.839, -12.698], [2.954, 6.114, -12.712], [0.319, 2.08, -12.692], [3.924, 3.46, -12.64], [2.201, 8.811, -12.636], [1.265, 11.446, -12.628], [0.851, 6.915, -11.394], [4.916, 5.483, -11.277], [3.664, 10.844, -11.169], [2.582, 1.359, -11.055], [1.497, 4.093, -11.153], [4.46, 8.035, -11.151], [-0.122, 9.318, -11.196], [7.05, 12.151, -11.077], [6.364, 3.146, -10.929], [4.908, 1.31, -10.236], [0.427, 2.078, -10.117], [5.786, 9.938, -10.054], [1.821, 9.954, -9.942], [6.949, 5.98, -10.085], [2.688, 6.232, -9.897], [3.905, 3.57, -9.738], [2.123, 8.032, -8.426], [6.141, 7.823, -8.663], [1.938, 0.122, -8.765], [1.859, 4.352, -8.577], [6.107, 4.225, -8.589], [5.88, 11.871, -8.485], [4.166, 8.018, -7.11], [8.075, 8.045, -7.115], [4.001, 4.03, -7.163], [8.004, 0.003, -7.189], [3.853, -0.022, -7.11], [-0.017, 4.011, -7.046], [4.012, 2.011, -5.715], [4.022, 6.025, -5.691], [4.013, 10.024, -5.674], [-0.003, 1.967, -5.69], [-0.001, 6.052, -5.668], [-0.0, 10.057, -5.698], [6.02, 10.033, -4.257], [6.02, 2.007, -4.257], [6.02, 6.02, -4.257], [2.007, 10.033, -4.257], [2.007, 2.007, -4.257], [2.007, 6.02, -4.257], [6.02, 12.04, -2.838], [6.02, 4.013, -2.838], [6.02, 8.027, -2.838], [2.007, 12.04, -2.838], [2.007, 4.013, -2.838], [2.007, 8.027, -2.838], [0.0, 8.027, -1.419], [0.0, 0.0, -1.419], [0.0, 4.013, -1.419], [4.013, 8.027, -1.419], [4.013, 0.0, -1.419], [4.013, 4.013, -1.419], [0.0, 10.033, 0.0], [0.0, 2.007, 0.0], [0.0, 6.02, 0.0], [4.013, 10.033, 0.0], [4.013, 2.007, 0.0], [4.013, 6.02, 0.0], [2.007, 6.02, 1.419], [2.007, 10.033, 1.419], [2.007, 2.007, 1.419], [6.02, 6.02, 1.419], [6.02, 10.033, 1.419], [6.02, 2.007, 1.419], [2.007, 8.027, 2.838], [2.007, 12.04, 2.838], [2.007, 4.013, 2.838], [6.02, 8.027, 2.838], [6.02, 12.04, 2.838], [6.02, 4.013, 2.838], [4.013, 4.013, 4.257], [4.013, 8.027, 4.257], [4.013, 0.0, 4.257], [8.027, 4.013, 4.257], [8.027, 8.027, 4.257], [8.027, 0.0, 4.257], [4.035, 6.008, 5.647], [3.984, 10.028, 5.71], [3.973, 2.025, 5.745], [8.082, 6.019, 5.636], [8.018, 10.021, 5.682], [8.014, 2.019, 5.71], [6.07, 6.018, 6.993], [6.019, 10.036, 7.109], [2.047, 6.002, 7.069], [6.012, 2.095, 7.159], [1.96, 10.022, 7.169], [1.95, 2.016, 7.22], [6.069, 0.028, 8.478], [6.036, 7.973, 8.461], [1.947, 7.959, 8.556], [6.213, 4.162, 8.574], [1.859, 12.004, 8.642], [1.88, 4.079, 8.647], [4.022, 11.924, 9.82], [0.027, 7.063, 9.842], [3.977, 7.344, 9.851], [4.231, 4.827, 9.905], [7.868, 11.96, 10.196], [8.002, 4.581, 10.196], [6.102, 8.074, 10.988], [2.499, 3.471, 11.011], [7.941, 2.325, 11.15], [1.559, 9.386, 11.323], [4.32, 1.763, 11.333], [5.108, 10.331, 11.445], [5.583, 3.794, 11.967], [7.479, 10.317, 12.116], [3.677, 8.455, 12.199], [0.365, 7.452, 12.356], [2.899, 11.364, 12.352], [6.414, 0.839, 12.407], [1.097, 5.082, 12.526], [4.804, 6.148, 12.56], [1.983, 1.682, 12.681], [3.298, 4.06, 13.784], [7.824, 2.812, 13.802], [6.93, 5.442, 13.848], [6.074, 8.138, 13.856], [5.163, 10.777, 13.901], [4.235, 1.432, 13.896], [1.588, 9.416, 13.924], [0.611, 12.073, 13.929], [2.524, 6.722, 13.942], [2.897, 11.458, 15.286], [5.581, 3.445, 15.253], [0.255, 7.42, 15.3], [6.467, 0.764, 15.297], [3.816, 8.778, 15.32], [7.375, 10.092, 15.317], [1.129, 4.762, 15.355], [4.71, 6.099, 15.374], [1.987, 2.08, 15.394], [5.144, 10.793, 16.708], [1.584, 9.446, 16.727], [6.05, 8.117, 16.717], [4.253, 1.432, 16.7], [0.661, 0.07, 16.724], [3.37, 4.097, 16.702], [7.782, 2.76, 16.698], [2.474, 6.776, 16.733], [6.932, 5.436, 16.713], [2.913, 11.46, 18.15], [7.369, 10.112, 18.168], [3.815, 8.785, 18.166], [2.01, 2.092, 18.163], [6.471, 0.753, 18.16], [1.133, 4.763, 18.168], [5.583, 3.436, 18.15], [0.241, 7.44, 18.169], [4.705, 6.111, 18.177], [0.677, 0.081, 19.567], [5.137, 10.783, 19.574], [1.575, 9.447, 19.578], [7.805, 2.759, 19.567], [4.242, 1.423, 19.562], [6.929, 5.432, 19.581], [3.36, 4.107, 19.569], [6.038, 8.107, 19.585], [2.47, 6.778, 19.587], [2.911, 11.458, 20.98], [7.366, 10.116, 20.99], [3.808, 8.78, 20.998], [2.021, 2.109, 20.963], [6.468, 0.747, 20.976], [1.139, 4.774, 20.998], [5.581, 3.431, 20.98], [0.243, 7.441, 21.001], [4.709, 6.115, 20.997], [0.679, 0.092, 22.396], [5.116, 10.772, 22.446], [1.576, 9.444, 22.431], [7.802, 2.77, 22.411], [4.24, 1.424, 22.415], [6.93, 5.437, 22.443], [3.388, 4.13, 22.442], [6.04, 8.119, 22.45], [2.486, 6.778, 22.454]]}, "structure_relaxed_in_r2scan": {"lattice_angstrom": [[8.027, 0.0, 0.0], [0.0, 12.04, 0.0], [1.203, -4.71, 37.929]], "species": ["Ta", "Ta", "Ta", "Ta", "Ta", "Ta", "Ta", "Ta", "Ta", "Pd", "Pd", "Pd", "Pd", "Pd", "Pd", "Pd", "Pd", "Pd", "Ge", "Ge", "Pd", "Pd", "Pd", "Pd", "Pd", "Pd", "Pd", "Ge", "Ge", "Ge", "Ge", "Pd", "Pd", "Pd", "Ge", "Ge", "Ge", "Ge", "Ge", "Ge", "Ge", "Ge", "Ge", "Ge", "Ge", "Ge", "Ge", "Ge", "Ge", "Ge", "Ge", "Ge", "Ge", "Ge", "Ge", "Ge", "Ge", "Ge", "Ge", "Ge", "Ge", "Ge", "Ge", "Ge", "Ge", "Ge", "Ge", "Ge", "Ge", "Ge", "Ge", "Ge", "Ge", "Ge", "Ge", "Ge", "Ge", "Ge", "Ge", "Ge", "Ge", "Ge", "Ge", "Ge", "Ge", "Ge", "Ge", "Ge", "Ge", "Ge", "Ge", "Ge", "Ge", "Ge", "Ge", "Ge", "Ge", "Ge", "Ge", "Ge", "Ge", "Ge", "Ge", "Ge", "Ge", "Ge", "Ge", "Ge", "Ge", "Ge", "Ge", "Ge", "Ge", "Ge", "Ge", "Ge", "Ge", "Pd", "Pd", "Pd", "Ge", "Ge", "Ge", "Ge", "Pd", "Pd", "Pd", "Pd", "Pd", "Pd", "Ge", "Ge", "Ge", "Pd", "Pd", "Pd", "Pd", "Pd", "Pd", "Pd", "Pd", "Pd", "Ta", "Ta", "Ta", "Ta", "Ta", "Ta", "Ta", "Ta", "Ta", "Pd", "Pd", "Pd", "Pd", "Pd", "Pd", "Pd", "Pd", "Pd", "Pd", "Pd", "Pd", "Pd", "Pd", "Pd", "Pd", "Pd", "Pd", "Ta", "Ta", "Ta", "Ta", "Ta", "Ta", "Ta", "Ta", "Ta", "Pd", "Pd", "Pd", "Pd", "Pd", "Pd", "Pd", "Pd", "Pd", "Pd", "Pd", "Pd", "Pd", "Pd", "Pd", "Pd", "Pd", "Pd"], "cartesian_positions_angstrom": [[0.802, 6.821, -14.186], [5.248, 5.459, -14.166], [6.18, 2.821, -14.138], [7.071, 12.117, -14.081], [-0.051, 9.46, -14.073], [1.684, 4.082, -14.072], [4.379, 8.143, -14.085], [3.518, 10.854, -14.045], [2.586, 1.424, -14.04], [6.596, 7.425, -12.72], [7.47, 4.854, -12.748], [5.765, 10.105, -12.694], [4.901, 0.873, -12.699], [2.986, 6.161, -12.732], [0.309, 2.061, -12.697], [3.955, 3.467, -12.654], [2.203, 8.837, -12.636], [1.267, 11.426, -12.642], [0.842, 6.846, -11.388], [4.83, 5.426, -11.24], [3.686, 10.873, -11.184], [2.6, 1.341, -11.054], [1.553, 4.059, -11.234], [4.433, 8.023, -11.104], [-0.116, 9.279, -11.196], [7.066, 12.138, -11.102], [6.377, 3.159, -10.939], [4.938, 1.306, -10.235], [0.446, 2.102, -10.141], [5.795, 9.945, -10.074], [1.865, 9.892, -9.991], [6.828, 6.088, -10.105], [2.649, 6.157, -9.916], [3.916, 3.551, -9.707], [2.104, 7.983, -8.45], [6.113, 7.874, -8.602], [1.947, 0.074, -8.792], [1.875, 4.308, -8.548], [6.125, 4.263, -8.611], [5.869, 11.856, -8.486], [4.125, 8.027, -7.092], [8.075, 8.052, -7.099], [4.007, 4.017, -7.131], [8.012, 0.006, -7.202], [3.848, -0.021, -7.103], [-0.024, 4.039, -7.044], [4.018, 2.002, -5.703], [4.02, 6.026, -5.687], [4.008, 10.029, -5.668], [-0.004, 1.977, -5.697], [-0.004, 6.058, -5.659], [0.002, 10.067, -5.698], [6.02, 10.033, -4.257], [6.02, 2.007, -4.257], [6.02, 6.02, -4.257], [2.007, 10.033, -4.257], [2.007, 2.007, -4.257], [2.007, 6.02, -4.257], [6.02, 12.04, -2.838], [6.02, 4.013, -2.838], [6.02, 8.027, -2.838], [2.007, 12.04, -2.838], [2.007, 4.013, -2.838], [2.007, 8.027, -2.838], [0.0, 8.027, -1.419], [0.0, 0.0, -1.419], [0.0, 4.013, -1.419], [4.013, 8.027, -1.419], [4.013, 0.0, -1.419], [4.013, 4.013, -1.419], [0.0, 10.033, 0.0], [0.0, 2.007, 0.0], [0.0, 6.02, 0.0], [4.013, 10.033, 0.0], [4.013, 2.007, 0.0], [4.013, 6.02, 0.0], [2.007, 6.02, 1.419], [2.007, 10.033, 1.419], [2.007, 2.007, 1.419], [6.02, 6.02, 1.419], [6.02, 10.033, 1.419], [6.02, 2.007, 1.419], [2.007, 8.027, 2.838], [2.007, 12.04, 2.838], [2.007, 4.013, 2.838], [6.02, 8.027, 2.838], [6.02, 12.04, 2.838], [6.02, 4.013, 2.838], [4.013, 4.013, 4.257], [4.013, 8.027, 4.257], [4.013, 0.0, 4.257], [8.027, 4.013, 4.257], [8.027, 8.027, 4.257], [8.027, 0.0, 4.257], [4.047, 6.004, 5.64], [3.989, 10.032, 5.699], [3.971, 2.031, 5.748], [8.076, 6.015, 5.629], [8.024, 10.022, 5.681], [7.995, 2.021, 5.701], [6.076, 6.014, 7.0], [6.017, 10.045, 7.09], [2.052, 5.989, 7.038], [6.006, 2.107, 7.171], [1.977, 10.028, 7.161], [1.924, 2.025, 7.208], [6.077, 0.025, 8.468], [6.044, 7.988, 8.433], [1.972, 7.938, 8.507], [6.225, 4.169, 8.583], [1.853, 12.021, 8.636], [1.812, 4.092, 8.625], [4.026, 11.979, 9.818], [0.049, 7.126, 9.801], [3.992, 7.387, 9.847], [4.298, 4.877, 10.002], [7.865, 11.982, 10.201], [7.994, 4.642, 10.236], [6.112, 8.12, 10.97], [2.504, 3.522, 10.924], [7.922, 2.355, 11.163], [1.553, 9.325, 11.373], [4.294, 1.829, 11.332], [5.1, 10.36, 11.448], [5.669, 3.773, 12.006], [7.487, 10.345, 12.124], [3.716, 8.465, 12.25], [0.318, 7.408, 12.373], [2.899, 11.341, 12.372], [6.387, 0.849, 12.411], [1.15, 5.07, 12.519], [4.854, 6.145, 12.532], [1.971, 1.75, 12.645], [3.277, 4.043, 13.764], [7.809, 2.765, 13.868], [6.945, 5.416, 13.866], [6.099, 8.135, 13.872], [5.146, 10.741, 13.913], [4.226, 1.422, 13.9], [1.579, 9.416, 13.931], [0.628, 12.086, 13.933], [2.525, 6.724, 13.943], [2.894, 11.444, 15.293], [5.578, 3.42, 15.266], [0.263, 7.424, 15.302], [6.463, 0.741, 15.292], [3.82, 8.766, 15.329], [7.376, 10.105, 15.332], [1.132, 4.753, 15.346], [4.718, 6.084, 15.338], [2.009, 2.082, 15.387], [5.135, 10.775, 16.702], [1.584, 9.436, 16.718], [6.049, 8.095, 16.7], [4.257, 1.422, 16.694], [0.669, 0.071, 16.72], [3.369, 4.096, 16.682], [7.784, 2.744, 16.688], [2.479, 6.766, 16.726], [6.93, 5.417, 16.7], [2.911, 11.454, 18.154], [7.366, 10.105, 18.167], [3.817, 8.774, 18.167], [2.013, 2.093, 18.16], [6.472, 0.739, 18.161], [1.129, 4.755, 18.164], [5.581, 3.424, 18.15], [0.243, 7.429, 18.173], [4.706, 6.102, 18.172], [0.68, 0.084, 19.566], [5.132, 10.772, 19.576], [1.579, 9.439, 19.572], [7.804, 2.755, 19.568], [4.246, 1.418, 19.554], [6.932, 5.426, 19.583], [3.364, 4.105, 19.569], [6.044, 8.1, 19.584], [2.47, 6.768, 19.59], [2.908, 11.446, 20.97], [7.371, 10.112, 20.981], [3.807, 8.765, 20.99], [2.03, 2.104, 20.965], [6.46, 0.74, 20.971], [1.135, 4.765, 20.988], [5.578, 3.429, 20.975], [0.243, 7.43, 20.996], [4.708, 6.11, 20.991], [0.684, 0.089, 22.398], [5.117, 10.768, 22.449], [1.572, 9.43, 22.438], [7.802, 2.762, 22.408], [4.234, 1.416, 22.42], [6.93, 5.426, 22.454], [3.38, 4.118, 22.451], [6.045, 8.121, 22.453], [2.482, 6.764, 22.458]]}}, {"contact_face": "(011)", "contact_strains_percent": [3.8, -3.2], "area_angstrom2": 80.5, "formula": "Ge85Pd50Ta18", "electron_barrier_eV": 0.63, "hole_barrier_eV": 0.02, "interface_energy_J_per_m2": 0.45, "depth_of_the_deepest_atom_whose_bonding_differs_from_the_bulks_angstrom": 4.2, "k_mesh": [4, 4, 1], "largest_force_eV_per_angstrom": 0.054, "relaxation_settled": true, "thickest_mixed_layer_angstrom": 0.7, "contact_atoms": 68, "contact_atoms_over_3.6_angstrom_from_the_semiconductors": 32, "structure_from_the_learned_potential": {"lattice_angstrom": [[4.013, 8.027, 0.0], [-8.027, 4.013, 0.0], [3.599, -2.546, 36.675]], "species": ["Ta", "Ta", "Ta", "Ta", "Ta", "Ta", "Pd", "Pd", "Pd", "Pd", "Pd", "Pd", "Pd", "Pd", "Pd", "Pd", "Pd", "Pd", "Ge", "Ge", "Ge", "Ge", "Ge", "Pd", "Ge", "Ge", "Ge", "Ge", "Ge", "Ge", "Ge", "Ge", "Ge", "Ge", "Ge", "Ge", "Ge", "Ge", "Ge", "Ge", "Ge", "Ge", "Ge", "Ge", "Ge", "Ge", "Ge", "Ge", "Ge", "Ge", "Ge", "Ge", "Ge", "Ge", "Ge", "Ge", "Ge", "Ge", "Ge", "Ge", "Ge", "Ge", "Ge", "Ge", "Ge", "Ge", "Ge", "Ge", "Ge", "Ge", "Ge", "Ge", "Ge", "Ge", "Ge", "Ge", "Ge", "Ge", "Ge", "Ge", "Ge", "Ge", "Ge", "Ge", "Ge", "Ge", "Ge", "Ge", "Ge", "Ge", "Ge", "Ge", "Ge", "Ge", "Ge", "Ge", "Ge", "Ge", "Ge", "Pd", "Ge", "Ge", "Ge", "Ge", "Ge", "Pd", "Pd", "Pd", "Pd", "Pd", "Pd", "Pd", "Pd", "Pd", "Pd", "Pd", "Pd", "Ta", "Ta", "Ta", "Ta", "Ta", "Ta", "Pd", "Pd", "Pd", "Pd", "Pd", "Pd", "Pd", "Pd", "Pd", "Pd", "Pd", "Pd", "Ta", "Ta", "Ta", "Ta", "Ta", "Ta", "Pd", "Pd", "Pd", "Pd", "Pd", "Pd", "Pd", "Pd", "Pd", "Pd", "Pd", "Pd"], "cartesian_positions_angstrom": [[2.382, 5.695, -16.393], [-0.959, 9.062, -16.393], [1.041, 2.985, -16.361], [-0.285, 0.334, -16.344], [-2.328, 6.376, -16.353], [-3.645, 3.694, -16.337], [-0.125, 5.232, -15.324], [1.218, 7.898, -15.317], [-1.407, 2.619, -15.255], [-3.406, 8.704, -15.258], [-6.144, 3.203, -15.195], [-4.759, 5.93, -15.194], [-5.903, 8.141, -14.043], [-1.194, 7.482, -14.021], [-2.55, 4.839, -13.956], [-3.835, 2.097, -13.888], [-7.217, 5.487, -13.86], [-4.646, 10.814, -13.869], [-1.645, 0.994, -13.411], [1.01, 6.253, -13.381], [-4.979, 4.233, -13.263], [-3.564, 7.364, -13.24], [-0.296, 3.715, -13.2], [-2.31, 9.754, -12.656], [-0.018, 9.334, -11.441], [-4.012, 5.781, -11.434], [-4.113, 10.799, -11.331], [0.012, 1.319, -11.302], [0.008, 6.82, -11.202], [-2.031, 10.007, -10.045], [-2.002, 5.99, -10.007], [-6.009, 6.029, -9.99], [-2.029, 1.914, -9.986], [2.003, 6.165, -9.888], [-1.955, 3.97, -8.607], [1.997, 4.054, -8.596], [-5.945, 4.005, -8.577], [-2.098, 8.015, -8.57], [2.01, 8.073, -8.388], [0.014, 4.012, -7.133], [-3.955, 4.007, -7.136], [-4.058, 8.031, -7.109], [-0.07, 8.037, -7.099], [-7.955, 4.02, -7.092], [-0.005, 10.041, -5.682], [-4.014, 6.014, -5.694], [-4.009, 10.038, -5.678], [0.016, 2.014, -5.682], [-0.01, 6.021, -5.69], [2.007, 6.02, -4.257], [-2.007, 2.007, -4.257], [-2.007, 6.02, -4.257], [-2.007, 10.033, -4.257], [-6.02, 6.02, -4.257], [2.007, 8.027, -2.838], [-2.007, 4.013, -2.838], [-2.007, 8.027, -2.838], [-6.02, 4.013, -2.838], [-6.02, 8.027, -2.838], [-4.013, 8.027, -1.419], [0.0, 0.0, -1.419], [0.0, 4.013, -1.419], [0.0, 8.027, -1.419], [-4.013, 4.013, -1.419], [-4.013, 10.033, 0.0], [0.0, 2.007, 0.0], [0.0, 6.02, 0.0], [0.0, 10.033, 0.0], [-4.013, 6.02, 0.0], [-2.007, 6.02, 1.419], [-2.007, 10.033, 1.419], [-6.02, 6.02, 1.419], [2.007, 6.02, 1.419], [-2.007, 2.007, 1.419], [-2.007, 8.027, 2.838], [-6.02, 4.013, 2.838], [-6.02, 8.027, 2.838], [2.007, 8.027, 2.838], [-2.007, 4.013, 2.838], [0.0, 4.013, 4.257], [0.0, 8.027, 4.257], [-4.013, 4.013, 4.257], [-4.013, 8.027, 4.257], [0.0, 0.0, 4.257], [-0.026, 6.006, 5.734], [0.017, 10.038, 5.684], [-4.036, 5.974, 5.698], [-4.003, 10.076, 5.597], [0.028, 2.002, 5.75], [-2.04, 10.069, 7.035], [2.068, 6.053, 7.036], [-2.015, 1.966, 7.156], [-2.074, 5.909, 7.2], [-5.978, 5.978, 7.256], [-2.718, 8.059, 8.3], [-5.268, 8.114, 8.402], [1.65, 7.974, 8.54], [-6.027, 3.89, 8.682], [-1.741, 3.791, 8.808], [-2.69, 5.862, 9.752], [3.505, 7.914, 10.167], [-3.968, 3.419, 10.198], [0.57, 2.48, 10.285], [-1.475, 8.458, 10.422], [1.806, 5.186, 10.454], [0.783, 7.43, 10.857], [-3.928, 8.054, 11.004], [-2.475, 10.773, 10.98], [-0.522, 4.641, 10.99], [-1.863, 2.032, 11.039], [-5.214, 5.442, 11.093], [3.062, 6.364, 12.211], [-0.286, 9.696, 12.236], [-1.683, 6.886, 12.271], [-2.98, 4.35, 12.285], [0.343, 0.94, 12.324], [1.671, 3.595, 12.359], [-2.78, 9.208, 13.368], [0.559, 5.885, 13.381], [1.88, 8.516, 13.397], [-4.117, 6.543, 13.43], [-0.793, 3.197, 13.423], [-5.455, 3.851, 13.427], [-6.554, 6.051, 14.589], [-3.207, 2.73, 14.548], [-3.887, 11.403, 14.568], [-0.548, 8.088, 14.524], [-5.196, 8.798, 14.541], [-1.865, 5.41, 14.583], [-4.329, 4.955, 15.718], [-0.994, 1.617, 15.695], [-1.661, 10.31, 15.702], [1.668, 6.978, 15.707], [-2.997, 7.656, 15.711], [0.358, 4.301, 15.691], [-2.075, 3.83, 16.872], [-6.769, 4.499, 16.854], [0.587, 9.194, 16.837], [-4.101, 9.863, 16.861], [-0.754, 6.519, 16.855], [-5.434, 7.187, 16.833], [0.161, 2.719, 18.007], [-4.509, 3.368, 18.016], [2.848, 8.075, 18.002], [-1.842, 8.746, 18.017], [1.487, 5.39, 18.005], [-3.178, 6.054, 18.013], [-5.654, 5.609, 19.114], [-2.292, 2.253, 19.184], [-2.958, 10.984, 19.154], [0.387, 7.644, 19.139], [-4.327, 8.288, 19.108], [-0.964, 4.949, 19.172]]}, "structure_relaxed_in_r2scan": {"lattice_angstrom": [[4.013, 8.027, 0.0], [-8.027, 4.013, 0.0], [3.596, -2.556, 36.659]], "species": ["Ta", "Ta", "Ta", "Ta", "Ta", "Ta", "Pd", "Pd", "Pd", "Pd", "Pd", "Pd", "Pd", "Pd", "Pd", "Pd", "Pd", "Pd", "Ge", "Ge", "Ge", "Ge", "Ge", "Pd", "Ge", "Ge", "Ge", "Ge", "Ge", "Ge", "Ge", "Ge", "Ge", "Ge", "Ge", "Ge", "Ge", "Ge", "Ge", "Ge", "Ge", "Ge", "Ge", "Ge", "Ge", "Ge", "Ge", "Ge", "Ge", "Ge", "Ge", "Ge", "Ge", "Ge", "Ge", "Ge", "Ge", "Ge", "Ge", "Ge", "Ge", "Ge", "Ge", "Ge", "Ge", "Ge", "Ge", "Ge", "Ge", "Ge", "Ge", "Ge", "Ge", "Ge", "Ge", "Ge", "Ge", "Ge", "Ge", "Ge", "Ge", "Ge", "Ge", "Ge", "Ge", "Ge", "Ge", "Ge", "Ge", "Ge", "Ge", "Ge", "Ge", "Ge", "Ge", "Ge", "Ge", "Ge", "Ge", "Pd", "Ge", "Ge", "Ge", "Ge", "Ge", "Pd", "Pd", "Pd", "Pd", "Pd", "Pd", "Pd", "Pd", "Pd", "Pd", "Pd", "Pd", "Ta", "Ta", "Ta", "Ta", "Ta", "Ta", "Pd", "Pd", "Pd", "Pd", "Pd", "Pd", "Pd", "Pd", "Pd", "Pd", "Pd", "Pd", "Ta", "Ta", "Ta", "Ta", "Ta", "Ta", "Pd", "Pd", "Pd", "Pd", "Pd", "Pd", "Pd", "Pd", "Pd", "Pd", "Pd", "Pd"], "cartesian_positions_angstrom": [[2.378, 5.706, -16.34], [-0.989, 9.082, -16.321], [1.051, 3.006, -16.334], [-0.286, 0.365, -16.324], [-2.323, 6.374, -16.306], [-3.634, 3.718, -16.326], [-0.117, 5.24, -15.302], [1.231, 7.938, -15.308], [-1.412, 2.609, -15.252], [-3.429, 8.712, -15.231], [-6.137, 3.226, -15.198], [-4.77, 5.938, -15.185], [-5.914, 8.155, -13.973], [-1.196, 7.486, -14.013], [-2.559, 4.852, -13.946], [-3.834, 2.122, -13.908], [-7.238, 5.505, -13.848], [-4.639, 10.843, -13.885], [-1.657, 1.016, -13.337], [1.023, 6.304, -13.387], [-5.013, 4.242, -13.23], [-3.572, 7.345, -13.242], [-0.329, 3.718, -13.221], [-2.285, 9.738, -12.658], [-0.003, 9.332, -11.409], [-4.045, 5.793, -11.412], [-4.091, 10.766, -11.313], [0.005, 1.254, -11.242], [0.044, 6.806, -11.162], [-2.033, 9.999, -10.021], [-2.002, 5.985, -10.011], [-6.029, 6.027, -9.962], [-2.028, 1.917, -9.961], [2.031, 6.128, -9.873], [-1.96, 3.971, -8.586], [1.989, 4.04, -8.563], [-5.948, 3.996, -8.561], [-2.089, 8.002, -8.562], [2.006, 8.059, -8.385], [0.007, 4.008, -7.112], [-3.961, 4.007, -7.126], [-4.049, 8.021, -7.101], [-0.066, 8.026, -7.096], [-7.962, 4.014, -7.091], [-0.005, 10.034, -5.683], [-4.016, 6.009, -5.686], [-4.01, 10.031, -5.679], [0.016, 2.009, -5.679], [-0.012, 6.017, -5.683], [2.007, 6.02, -4.257], [-2.007, 2.007, -4.257], [-2.007, 6.02, -4.257], [-2.007, 10.033, -4.257], [-6.02, 6.02, -4.257], [2.007, 8.027, -2.838], [-2.007, 4.013, -2.838], [-2.007, 8.027, -2.838], [-6.02, 4.013, -2.838], [-6.02, 8.027, -2.838], [-4.013, 8.027, -1.419], [0.0, 0.0, -1.419], [0.0, 4.013, -1.419], [0.0, 8.027, -1.419], [-4.013, 4.013, -1.419], [-4.013, 10.033, 0.0], [0.0, 2.007, 0.0], [0.0, 6.02, 0.0], [0.0, 10.033, 0.0], [-4.013, 6.02, 0.0], [-2.007, 6.02, 1.419], [-2.007, 10.033, 1.419], [-6.02, 6.02, 1.419], [2.007, 6.02, 1.419], [-2.007, 2.007, 1.419], [-2.007, 8.027, 2.838], [-6.02, 4.013, 2.838], [-6.02, 8.027, 2.838], [2.007, 8.027, 2.838], [-2.007, 4.013, 2.838], [0.0, 4.013, 4.257], [0.0, 8.027, 4.257], [-4.013, 4.013, 4.257], [-4.013, 8.027, 4.257], [0.0, 0.0, 4.257], [-0.019, 6.0, 5.722], [0.015, 10.039, 5.67], [-4.033, 5.977, 5.693], [-4.008, 10.067, 5.581], [0.024, 2.007, 5.744], [-2.042, 10.089, 7.014], [2.063, 6.052, 7.008], [-2.022, 1.954, 7.147], [-2.068, 5.92, 7.181], [-5.97, 6.001, 7.252], [-2.692, 8.075, 8.293], [-5.259, 8.145, 8.375], [1.645, 7.945, 8.513], [-6.05, 3.911, 8.675], [-1.767, 3.787, 8.806], [-2.702, 5.885, 9.716], [3.457, 7.916, 10.222], [-3.974, 3.391, 10.265], [0.612, 2.492, 10.273], [-1.477, 8.463, 10.422], [1.821, 5.18, 10.457], [0.792, 7.433, 10.877], [-3.928, 8.027, 11.053], [-2.455, 10.793, 10.974], [-0.516, 4.64, 10.95], [-1.826, 2.046, 11.041], [-5.196, 5.43, 11.099], [3.076, 6.352, 12.23], [-0.276, 9.695, 12.245], [-1.671, 6.883, 12.281], [-2.948, 4.349, 12.308], [0.353, 0.942, 12.345], [1.67, 3.595, 12.369], [-2.765, 9.215, 13.364], [0.56, 5.873, 13.354], [1.91, 8.532, 13.381], [-4.098, 6.526, 13.412], [-0.774, 3.211, 13.427], [-5.442, 3.847, 13.421], [-6.552, 6.056, 14.609], [-3.205, 2.722, 14.554], [-3.876, 11.4, 14.581], [-0.532, 8.094, 14.524], [-5.188, 8.786, 14.539], [-1.851, 5.414, 14.603], [-4.326, 4.961, 15.73], [-1.003, 1.612, 15.71], [-1.663, 10.309, 15.721], [1.671, 6.976, 15.7], [-2.997, 7.66, 15.716], [0.369, 4.316, 15.707], [-2.068, 3.828, 16.877], [-6.766, 4.506, 16.857], [0.583, 9.185, 16.854], [-4.104, 9.862, 16.864], [-0.746, 6.534, 16.864], [-5.431, 7.199, 16.853], [0.168, 2.718, 18.004], [-4.501, 3.366, 18.013], [2.84, 8.064, 17.999], [-1.852, 8.737, 18.023], [1.494, 5.407, 18.018], [-3.168, 6.063, 18.012], [-5.652, 5.605, 19.116], [-2.288, 2.261, 19.179], [-2.976, 10.985, 19.144], [0.369, 7.657, 19.154], [-4.327, 8.301, 19.124], [-0.963, 4.947, 19.182]]}}], "notes_on_the_results": {"notes": ["at hole barriers under 0.02 eV the Fermi level is inside r²SCAN's own valence band, whose holes may hold the barrier up", "in 3 of its 4 cells the two crystals have mixed, so the interface isn't abrupt: the barrier there is that of the mixed layer found, and not of the contact's own crystal and face, and the interface energy includes the heat of that reaction, as far as this thin cell and short search let it go", "the search could add or remove atoms at the chemical potentials given, as if from a reservoir, and the interface energy includes what that gained; had the two crystals been their only source, with pure elements left over, the same cells would give 0.98 J/m², or less if those elements reacted in turn"]}, "run_times": ["structure search with the learned potential PET-MAD, 6 runs (92 to 196 atoms): 586 to 851 s each on 16 vCPUs (AMD EPYC).", "r²SCAN relaxation in our DFT code, 3 runs (92 to 153 atoms): 136 to 303 s each on 16 vCPUs (AMD EPYC).", "r²SCAN single point in our DFT code (131 atoms): 1,467 s on 16 vCPUs (Intel Xeon).", "r²SCAN single point in our DFT code (92 atoms): 374 s on 16 vCPUs (Intel Xeon).", "r²SCAN relaxation in our DFT code (196 atoms): 161 s on 60 vCPUs (AMD EPYC).", "r²SCAN single point in our DFT code, 2 runs (153 to 196 atoms): 162 to 248 s each on 60 vCPUs (AMD EPYC)."]}